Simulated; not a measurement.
{"formula": "NaMnF4", "space_group": "P2_1/c", "property": "surface energy and band edges", "of": {"face": "(0 0 1)", "termination": "F, with F at 0.27 Å and NaMn at 0.89 Å beneath it as cut"}, "method": {"name": "r²SCAN+U (U = 1.7 eV on Mn) on a slab, with HSE06 for the band edges that are marked so", "program": "dft", "known_error": "Magnets with a gap are untested, and on ten faces of other crystals ionisation energies were on average 0.8 eV too low in r²SCAN and 0.4 eV off in HSE06, and up to 1.7 and 1.1 too low. No slab in those tests had a U."}, "notes": ["The slab was started in the crystal's magnetic order, and no other was tried at the face.", "The moments are sizes, for each element's outermost atoms, however deep those lie. Each is within a sphere whose radius is about 0.4 of its atom's shortest bond, so a change in that bond at the face changes the value by that alone.", "The cut breaks 7.1 Mn–F (2.17 Å) and 7.1 Na–F (2.28 Å) bonds per nm², for the two new faces together.", "In the slab's middle, the orbitals that have a U started from the crystal's own filling. Near its faces they went on from a thinner slab's, which had started from that too. The free atoms were slightly shaken. The outer ions' other fillings weren't searched, and one may lie lower.", "The slab is bare and stoichiometric. A learned potential (PET-OMat) chose its cut and starting positions, from which r²SCAN+U relaxed it, with its middle held. A reconstruction may have been missed.", "The remaining notes are on the crystal's structure and ground state.", "In our tests on five chlorides and bromides, the gap in r²SCAN with a U was up to 1.5 eV too narrow. We have tested no fluoride, whose gap may be several eV too narrow.", "r²SCAN+U can choose the wrong magnetic order, or give one to a crystal that really has none."], "caution": "Some of these results are doubtful; see the notes after them.", "values": {"surface_energy_J_per_m2": 0.39, "ionisation_energy_eV": 7.19, "electron_affinity_eV": 5.04, "ionisation_energy_hse06_eV": 8.24, "electron_affinity_hse06_eV": 4.34, "gap_at_face_eV": 2.15, "tensile_surface_stress_averaged_over_directions_N_per_m": 0.3, "outer_atoms_move_out_from_slab_middle_A": {"F": -0.12}, "moment_within_spheres_of_topmost_atoms_μB": {"Mn": 3.2}, "their_moment_within_spheres_in_the_crystal_μB": {"Mn": 3.28}}, "structure": {"cell": {"a": 5.739, "b": 4.896, "c": 5.793, "beta": 108.79}, "sites": [["Na", "2a", 0, 0, 0], ["Mn", "2d", 0.5, 0, 0.5], ["F", "4e", 0.1943, 0.1551, 0.3854], ["F", "4e", 0.3762, 0.7331, 0.6629]], "relaxed_in": "r²SCAN+U (U = 1.7 eV on Mn)", "starting_structure": "a measured one from the Crystallography Open Database", "slab": {"atoms": 36, "thickness_A": 16.5, "surface_cell": {"a": 4.9, "b": 5.74, "gamma": 90.0}}}, "ground_state": {"method": "r²SCAN+U", "program": "dft", "energy_above_hull_meV_per_atom": 0, "magnetic_order": "ferromagnetic", "kind_of_order_is_decided_in_this_method": false}, "notes_on_the_results": {"notes": ["In HSE06 the crystal and the slab may have their open shells in different states, so its band edges are less sure.", "The remaining notes are on the crystal's structure and ground state.", "The magnetic order is undecided, since the lowest states are too close to rank with confidence.", "The gap depends on the order: in r²SCAN+U and on the same k-points, another state, with opposed spins and no net moment, has a gap that is 0.06 eV wider."]}, "run_times": {"this_property": ["The learned potential PET-OMat, first guess at the structure, which DFT may not use (12 atoms): 7 s on 4 vCPUs (Intel Xeon).", "The learned potential PET-OMat, screening and relaxations of candidate slabs, 3 runs (at most 96 atoms): from 76 s (1 face) to 5.8 min (13 faces) on 16 vCPUs (AMD EPYC), summing to 8.8 min.", "r²SCAN+U relaxation in a fixed cell, 11 runs (spin-polarised): from 15 s (12 atoms, 90 k-points, 5 steps) to 96 s (60 atoms, 12 k-points, cell with vacuum, 6 steps) on 16 vCPUs (AMD EPYC), summing to 8.8 min.", "r²SCAN+U single point, 3 runs (12 atoms, spin-polarised): from 8 s (100 k-points) to 12 s (80 k-points) on 4 vCPUs (AMD EPYC), summing to 31 s.", "r²SCAN+U single point, 12 runs (spin-polarised, cell with vacuum): from 13 s (24 atoms, 9 k-points) to 66 s (60 atoms, 16 k-points) on 16 vCPUs (AMD EPYC), summing to 6.9 min.", "r²SCAN+U single point with band energies, 4 runs (spin-polarised, cell with vacuum): from 95 s (36 atoms, 20 k-points, bands at 38 k-points) to 2.7 min (60 atoms, 16 k-points, bands at 38 k-points) on 16 vCPUs (AMD EPYC), summing to 9.3 min.", "r²SCAN+U single point with band energies (12 atoms, 54 k-points, bands at 1 k-point, spin-polarised): 6 s on 4 vCPUs (AMD EPYC).", "HSE06 single point with band energies (12 atoms, 54 k-points, bands at 3 k-points, spin-polarised): 21 s on 16 vCPUs (AMD EPYC).", "HSE06 single point, 4 runs (spin-polarised, cell with vacuum): from 7.4 min (24 atoms, 9 k-points) to 32 min (36 atoms, 9 k-points) on 16 vCPUs (AMD EPYC), summing to 88 min.", "Together these used 33 vCPU-hours.", "These runs were for 4 cuts of its faces together."]}}